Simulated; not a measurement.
{"formula": "Ba2PtBi2", "space_group": "C2/m", "property": "electric field gradients and quadrupole couplings", "method": {"name": "r²SCAN+rVV10", "program": "dft", "known_error": "These runs use's own PAW data, which differ from the ground state's."}, "notes": ["Spin–orbit coupling is left out, which can move the gradients at and beside Pt and Bi. In our tests it moved some heavy elements' by next to nothing, and Bi's in Bi₂Se₃ by over half.", "We haven't compared a gradient at Pt with measurement, so the known error doesn't cover it."], "caution": "Some of these results are doubtful; see the notes after them.", "structure": {"cell": {"a": 12.574, "b": 4.8, "c": 12.743, "beta": 118.82}, "sites": [["Ba", "4i", -0.0064, 0, 0.3461], ["Ba", "4i", 0.1696, 0, 0.114], ["Pt", "4i", 0.2986, 0, 0.6522], ["Bi", "4i", 0.3192, 0, 0.4376], ["Bi", "4i", 0.4724, 0, 0.1415]], "relaxed_in": "r²SCAN+rVV10", "starting_structure": "a calculated one from the Alexandria database"}, "values": {"sites": {"Ba1": {"Vzz_1e21_V_per_m2": 8.71, "asymmetry": 0.1, "isotope": "137Ba", "quadrupole_coupling_size_MHz": 49.7, "highest_NQR_line_MHz": 24.9}, "Ba2": {"Vzz_1e21_V_per_m2": -4.72, "asymmetry": 0.55, "isotope": "137Ba", "quadrupole_coupling_size_MHz": 26.9, "highest_NQR_line_MHz": 14.1}, "Pt": {"Vzz_1e21_V_per_m2": 8.37, "asymmetry": 0.7}, "Bi1": {"Vzz_1e21_V_per_m2": 36.2, "asymmetry": 0.71, "Vzz_axis": "at 81° to its shortest bond (to Pt)", "isotope": "209Bi", "quadrupole_coupling_size_MHz": 369, "highest_NQR_line_MHz": 58.9}, "Bi2": {"Vzz_1e21_V_per_m2": 32.4, "asymmetry": 0.75, "Vzz_axis": "at 15° to its shortest bond (to Pt)", "isotope": "209Bi", "quadrupole_coupling_size_MHz": 331, "highest_NQR_line_MHz": 52.6}}}, "ground_state": {"method": "r²SCAN+rVV10", "program": "dft", "energy_above_hull_meV_per_atom": 52, "magnetic_order": "none"}, "notes_on_the_results": {"notes": ["The gradients are for atoms at rest. Vzz is the tensor's principal value of largest size. A coupling is the size of eQVzz/h, for the isotope's tabulated quadrupole moment Q (Stone, IAEA, INDC(NDS)-0833, 2021, and for Bi arXiv:2503.19488). A site's number counts its element's sites in the structure's order.", "By Löwdin's projections in the DFT code, Bi1's p orbital along the axis of Vzz holds 1.04 electrons, and the two across it 1.17 each on average; Bi2's p orbital along the axis of Vzz holds 1.16 electrons, and the two across it 1.27 each on average. These counts move charge from anions to cations, so they compare only between sites with like neighbours, and to about 0.03 electron. In our tests an imbalance of under 0.2 electron followed the gradient poorly.", "The gradient at Pt is what is left of large parts that cancel.", "At Ba1, Ba2 and Pt, a coarser mesh of k-points may change the gradient by up to a quarter, or by 0.04 × 10²¹ V/m² where it is small.", "The remaining notes are on the crystal's structure and ground state.", "Spin–orbit coupling takes the ground state's density of states at the Fermi level from 0.41 to 0.58 per eV per atom. So large a change may come from a sharp peak, and is then unreliable."]}, "run_times": {"this_property": ["r²SCAN+rVV10 single point with electric field gradients (10 atoms, 1,200 k-points): 83 s on 16 vCPUs (Intel Xeon).", "r²SCAN+rVV10 single point with electric field gradients on a coarser k-mesh as a check (10 atoms, 540 k-points): 1.7 min on 4 vCPUs (Intel Xeon).", "r²SCAN+rVV10 single point (10 atoms, 288 k-points): 25 s on 16 vCPUs (AMD EPYC).", "Together these used 36 vCPU-minutes."]}}